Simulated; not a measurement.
{"formula": "FeBr2", "space_group": "P-3m1", "property": "relaxed structure and ground state", "method": {"name": "rVV10", "program": "VASP 6.6.1", "in_general": "The crystal is relaxed with density functional theory in VASP, a plane-wave PAW code, using rVV10, a nonlocal van der Waals functional, with spin. DFT starts from a learned potential's guess (PET-MAD or PET-OMat) where that lies near the starting structure, and from the starting structure too where the guess goes far. A few collinear magnetic orders are tried wherever a moment survives, and the relaxation keeps the starting symmetry unless such an order lowers it. All this is at 0 K, for perfectly ordered crystals, without zero-point energy, spin–orbit coupling or a Hubbard U. VASP gives the energies, forces and stresses, and our own optimiser moves the atoms and the cell, with the stress corrected for the finite cutoff.", "caveats": ["This functional's exchange is a GGA's, which makes a magnetic insulator's gap far too narrow, or closes it. In our test rev-vdW-DF2 gave NiCl₂ 1.0 eV, where HSE06 gave 4.2.", "The ground state's runs didn't search the filling of the open d or f shell, so a state of lower energy, perhaps with a gap, may have been missed."]}, "notes": ["This functional's exchange is a GGA's, which makes a magnetic insulator's gap far too narrow, or closes it. In our test rev-vdW-DF2 gave NiCl₂ 1.0 eV, where HSE06 gave 4.2."], "structure": {"cell": {"a": 3.749, "c": 6.149}, "sites": [["Fe", "1a", 0, 0, 0], ["Br", "2d", "1/3", "2/3", 0.2461]], "relaxed_in": "rVV10", "starting_structure": "a measured one from the Crystallography Open Database", "before_relaxation": {"space_group": "P-3m1", "cell": {"a": 3.776, "c": 6.227}, "sites": [["Fe", "1a", 0, 0, 0], ["Br", "2d", "1/3", "2/3", 0.2381]]}}, "values": {"volume_Å3_per_atom": 24.95, "density_g_per_cm3": 4.78, "formation_energy_eV_per_atom": -0.397, "band_gap_eV": 0.0, "magnetic_order": "antiferromagnetic", "net_spin_moment_μB_per_formula_unit": 0.0, "largest_atomic_spin_moment_μB": 3.46}, "measured": ["Measured at an unlisted temperature: a = 3.776 Å and c = 6.227 Å (Zeitschrift für Kristallographie - New Crystal Structures 216, 510, 2001; COD 8101148). The relaxed volume is 2.7% smaller. In the measured cell, the relaxed fractional coordinates put every atom within 0.05 Å of its measured place."], "notes_on_the_results": {"notes": ["Relaxed FeBr₂: space group P-3m1, 3 atoms in the primitive cell, 24.95 Å³ per atom, 4.78 g/cm³", "Neighbours: Fe has 6 Br at 2.64 Å [FeBr₆ octahedron]. Br has 3 Fe at 2.64 Å. The shortest Fe–Fe distance is 3.75 Å.", "The strongest bonds, judged by their lengths, form layers, and the shortest contact between those is Br–Br at 3.80 Å.", "DFT ends in this structure both from the starting structure and from a learned potential's guess.", "Formation energy: −0.397 eV per atom, from ferromagnetic bcc Fe (space group Im-3m) and solid Br₂ (space group Cmce).", "Magnetism: antiferromagnetic, with no net moment. Spins are parallel out to 3.75 Å, and opposed in all of the Fe–Fe pairs at 6.15 Å and in none at 6.49 Å. The spins form alternating (001) layers, 6.1 Å apart. The moments within atomic spheres, whose radii are about 0.4 of each atom's shortest bond and so grow with it, are Fe ±3.46, Br ±0.15 μB.", "This is the lowest state found from 12 collinear starts. On the structure relaxed from parallel spins, rougher runs with fewer k-points give the states these energies in meV per Fe, by the share of Fe–Fe pairs that are opposed: this order (none at 3.75 Å, all at 6.19 Å and none at 6.50 Å), −9.0; none at 3.75 Å, half at 6.19 Å and none at 6.50 Å, −4.6; parallel, 0; 2/3 at 3.75 Å, none at 6.19 Å and 2/3 at 6.50 Å, +33. With each relaxed and with the full k-points, this state lies 9.5 meV per Fe below parallel spins. The list leaves out further states, from +35 up.", "The Fe ions lie on a symmetry axis with their d level partly filled. Uniform strains that split it led to no clearly lower state, but no run started from a Jahn–Teller distortion that alternates from ion to ion. So rVV10 could have missed a gap that needs such a distortion, or an order of the orbitals or charges.", "Band gap (rVV10): none, so it is a metal. The density of states at the Fermi level, averaged over about 0.1 eV, is 0.88 per eV per atom."]}, "run_times": {"this_calculation": ["VASP, rVV10 single point, 20 runs (light settings): from 12 s (3 atoms, 240 k-points) to 19 min (6 atoms, 72 k-points, spin-polarised) on 16 vCPUs, summing to 45 min.", "The learned potential PET-OMat, finite-difference Hessian to precondition DFT's relaxation, 5 runs: from 8 s (3 atoms) to 14 s (6 atoms) on 4 vCPUs (Intel Xeon), summing to 49 s.", "VASP, rVV10 relaxation, 6 runs (spin-polarised): from 1.8 min (3 atoms, 144 k-points, 3 steps) to 7.7 min (6 atoms, 960 k-points, 3 steps) on 16 vCPUs, summing to 28 min.", "VASP, rVV10 single point with band energies (6 atoms, 960 k-points, bands at 116 k-points, spin-polarised): 3.3 min on 16 vCPUs (Intel Xeon).", "Together these used 20 vCPU-hours."]}}